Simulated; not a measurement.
{"series": "XPS shifts: perfect cells of amorphous Ga–Zn oxides", "what_changes": "Zn's share of the cations, and the rate of cooling where the members' names differ in it", "about": "These values are gathered from the members' own records, and the series may have further members that aren't given here. A pair of members is compared in the methods that have both. The methods disagree on it if two put it in opposite orders, each by more than any stated margin, and it's otherwise too close to tell if one is within that margin. Signs are counted likewise. A percentage is null where the mean size is within the margin. Agreement between methods doesn't show that they're right.", "quantities": [{"quantity": "the standard deviation over a film of the Ga 2p shift of an atom drawn at random, with the hole, in eV", "methods_and_checks": ["Plane-wave PAW DFT in VASP 6.6.1, with the potentials In_d, Ga_d_GW, Zn, O and H, at 450 eV, in a periodic amorphous cell of about 72 metal atoms, made self-consistent at the one k-point (¼, ¼, ¼). Each run begins with a rough one in PBEsol, which in a charged cell gives a BRMIX warning, as it starts from neutral atoms. Every run is a single point at a structure that r²SCAN relaxed in our DFT code, in a cell that a learned potential had quenched. r²SCAN and LAK are meta-GGAs, and HSE06 is a screened hybrid. A shift is a core electron's binding energy, as XPS sees it, less its element's mean in the perfect cell. An initial-state shift has no hole, and is that of the depth of r²SCAN's 1s level, for the metals too. A shift with the hole comes from the cost in total energy of taking an electron from one atom's O 1s, In 3d, Ga 2p or Zn 2p shell and out of the cell, while the valence electrons relax, without spin, and the atoms and the other core electrons are held. That cost less the 1s level's depth is set against its mean over eight O, or two atoms of that metal, drawn at random from the perfect cell, and the difference is added to the initial-state shift. So a cell's drawn atoms of one element have the same mean shift in every method, and the methods' agreement on the metals is partly by construction. The crystals were relaxed in r²SCAN in VASP, and then run likewise. In, Ga and Zn count as bonded to O within 2.65, 2.35 and 2.5 Å, and to H within 2.45, 2.2 and 2.25, and H to O within 1.3. An initial-state shift can have the wrong sign beside a defect: in our first 450 or so defects, r²SCAN's hole added 0.4 to 1.0 eV at a hydroxyl, and took 0.3 to 1.0 eV from a metal with trapped electrons, 0.2 ± 0.1 from a hydride's metal and 0.1 ± 0.2 from an O beside a vacancy. Beside a charged defect that was alone, with no free carriers, the shifts would be roughly 0.2 eV higher for each positive charge and lower for each negative one, which can be 100% of them, and that isn't added. The few drawn atoms leave the zero of the shifts with a hole unsure by about 0.04 eV, or 8% of a shift of 0.5 eV. In five defects' cells, a cutoff of 600 eV or four k-points moved r²SCAN's shifts by at most 0.01 eV, or 2% of their mean size. Between gases, such shifts were within about 5% of those of PySCF with all electrons, though each metal had only two or three gases. No larger cell was tried, and no second code has repeated a film. Against hydroxyls' measured O 1s shifts in eight crystalline hydroxides and oxyhydroxides, r²SCAN's were 14% (0.16 eV) off on average, mostly too small, which passes our bar of 25%. LAK's and HSE06's were 12% off. In amorphous InGaZnO₄, ZnGa₂O₄ and ZnAl₂O₄, seven separations of O 1s from a metal's line, less the same in that metal's own oxide, were 92% (0.23 eV) off in r²SCAN, which misses that bar, though the sources themselves scatter by 0.1 to 0.3 eV. The shifts of metal–metal bonds in GaSe and InSe had the right sign and were 33% too small, but are too few for a test. No shift at a vacancy or a hydride was checked. The methods share their atoms, so they can agree on a difference that is only the sample's scatter."], "members": [{"member": "In:Ga:Zn = 0:1:0, cooled at 10 K/ps", "note": "Over 16 values, with a standard error of about 0.03.", "r²SCAN": 0.2, "LAK": 0.19, "HSE06": 0.2}, {"member": "In:Ga:Zn = 0:5:1, cooled at 10 K/ps", "note": "Over 16 values, with a standard error of about 0.04.", "r²SCAN": 0.24, "LAK": 0.24, "HSE06": 0.25}, {"member": "In:Ga:Zn = 0:2:1, cooled at 10 K/ps", "note": "Over 16 values, with a standard error of about 0.04.", "r²SCAN": 0.22, "LAK": 0.22, "HSE06": 0.23}, {"member": "In:Ga:Zn = 0:1:1, cooled at 10 K/ps", "note": "Over 16 values, with a standard error of about 0.04.", "r²SCAN": 0.21, "LAK": 0.22, "HSE06": 0.22}, {"member": "In:Ga:Zn = 0:1:2, cooled at 30 K/ps", "note": "Over 14 values, with a standard error of about 0.06.", "r²SCAN": 0.31, "LAK": 0.32, "HSE06": 0.32}, {"member": "In:Ga:Zn = 0:1:5, cooled at 30 K/ps", "note": "Over 14 values, with a standard error of about 0.03.", "r²SCAN": 0.15, "LAK": 0.16, "HSE06": 0.16}], "agreement": {"margin": 0.08, "all methods": {"on_each_member's_sign": {"agree": 6, "disagree": 0}, "on_each_pair's_order": {"agree": 4, "disagree": 0, "too_close_to_tell": 11}}, "LAK against r²SCAN": {"on_each_member's_sign": {"agree": 6, "disagree": 0}, "on_each_pair's_order": {"agree": 4, "disagree": 0, "too_close_to_tell": 11}, "mean_difference": 0.00333, "mean_absolute_difference_as_percent_of_the_mean_size": 3.0, "mean_absolute_difference_in_changes_between_members_as_percent_of_their_mean_size": null}, "HSE06 against r²SCAN": {"on_each_member's_sign": {"agree": 6, "disagree": 0}, "on_each_pair's_order": {"agree": 5, "disagree": 0, "too_close_to_tell": 10}, "mean_difference": 0.00833, "mean_absolute_difference_as_percent_of_the_mean_size": 3.8, "mean_absolute_difference_in_changes_between_members_as_percent_of_their_mean_size": null}}}, {"quantity": "the standard deviation over a film of the O 1s shift of an atom drawn at random, with the hole, in eV", "methods_and_checks": ["Plane-wave PAW DFT in VASP 6.6.1, with the potentials In_d, Ga_d_GW, Zn, O and H, at 450 eV, in a periodic amorphous cell of about 72 metal atoms, made self-consistent at the one k-point (¼, ¼, ¼). Each run begins with a rough one in PBEsol, which in a charged cell gives a BRMIX warning, as it starts from neutral atoms. Every run is a single point at a structure that r²SCAN relaxed in our DFT code, in a cell that a learned potential had quenched. r²SCAN and LAK are meta-GGAs, and HSE06 is a screened hybrid. A shift is a core electron's binding energy, as XPS sees it, less its element's mean in the perfect cell. An initial-state shift has no hole, and is that of the depth of r²SCAN's 1s level, for the metals too. A shift with the hole comes from the cost in total energy of taking an electron from one atom's O 1s, In 3d, Ga 2p or Zn 2p shell and out of the cell, while the valence electrons relax, without spin, and the atoms and the other core electrons are held. That cost less the 1s level's depth is set against its mean over eight O, or two atoms of that metal, drawn at random from the perfect cell, and the difference is added to the initial-state shift. So a cell's drawn atoms of one element have the same mean shift in every method, and the methods' agreement on the metals is partly by construction. The crystals were relaxed in r²SCAN in VASP, and then run likewise. In, Ga and Zn count as bonded to O within 2.65, 2.35 and 2.5 Å, and to H within 2.45, 2.2 and 2.25, and H to O within 1.3. An initial-state shift can have the wrong sign beside a defect: in our first 450 or so defects, r²SCAN's hole added 0.4 to 1.0 eV at a hydroxyl, and took 0.3 to 1.0 eV from a metal with trapped electrons, 0.2 ± 0.1 from a hydride's metal and 0.1 ± 0.2 from an O beside a vacancy. Beside a charged defect that was alone, with no free carriers, the shifts would be roughly 0.2 eV higher for each positive charge and lower for each negative one, which can be 100% of them, and that isn't added. The few drawn atoms leave the zero of the shifts with a hole unsure by about 0.04 eV, or 8% of a shift of 0.5 eV. In five defects' cells, a cutoff of 600 eV or four k-points moved r²SCAN's shifts by at most 0.01 eV, or 2% of their mean size. Between gases, such shifts were within about 5% of those of PySCF with all electrons, though each metal had only two or three gases. No larger cell was tried, and no second code has repeated a film. Against hydroxyls' measured O 1s shifts in eight crystalline hydroxides and oxyhydroxides, r²SCAN's were 14% (0.16 eV) off on average, mostly too small, which passes our bar of 25%. LAK's and HSE06's were 12% off. In amorphous InGaZnO₄, ZnGa₂O₄ and ZnAl₂O₄, seven separations of O 1s from a metal's line, less the same in that metal's own oxide, were 92% (0.23 eV) off in r²SCAN, which misses that bar, though the sources themselves scatter by 0.1 to 0.3 eV. The shifts of metal–metal bonds in GaSe and InSe had the right sign and were 33% too small, but are too few for a test. No shift at a vacancy or a hydride was checked. The methods share their atoms, so they can agree on a difference that is only the sample's scatter."], "members": [{"member": "In:Ga:Zn = 0:1:0, cooled at 10 K/ps", "note": "Over 64 values, with a standard error of about 0.04.", "r²SCAN": 0.48, "LAK": 0.49, "HSE06": 0.5}, {"member": "In:Ga:Zn = 0:5:1, cooled at 10 K/ps", "note": "Over 64 values, with a standard error of about 0.04.", "r²SCAN": 0.42, "LAK": 0.42, "HSE06": 0.43}, {"member": "In:Ga:Zn = 0:2:1, cooled at 10 K/ps", "note": "Over 64 values, with a standard error of about 0.04.", "r²SCAN": 0.45, "LAK": 0.46, "HSE06": 0.47}, {"member": "In:Ga:Zn = 0:1:1, cooled at 10 K/ps", "note": "Over 64 values, with a standard error of about 0.03.", "r²SCAN": 0.35, "LAK": 0.35, "HSE06": 0.36}, {"member": "In:Ga:Zn = 0:1:2, cooled at 30 K/ps", "note": "Over 56 values, with a standard error of about 0.04.", "r²SCAN": 0.42, "LAK": 0.42, "HSE06": 0.44}, {"member": "In:Ga:Zn = 0:1:5, cooled at 30 K/ps", "note": "Over 56 values, with a standard error of about 0.03.", "r²SCAN": 0.31, "LAK": 0.31, "HSE06": 0.33}], "agreement": {"margin": 0.06, "all methods": {"on_each_member's_sign": {"agree": 6, "disagree": 0}, "on_each_pair's_order": {"agree": 8, "disagree": 0, "too_close_to_tell": 7}}, "LAK against r²SCAN": {"on_each_member's_sign": {"agree": 6, "disagree": 0}, "on_each_pair's_order": {"agree": 8, "disagree": 0, "too_close_to_tell": 7}, "mean_difference": 0.00333, "mean_absolute_difference_as_percent_of_the_mean_size": 0.8, "mean_absolute_difference_in_changes_between_members_as_percent_of_their_mean_size": 7.0}, "HSE06 against r²SCAN": {"on_each_member's_sign": {"agree": 6, "disagree": 0}, "on_each_pair's_order": {"agree": 8, "disagree": 0, "too_close_to_tell": 7}, "mean_difference": 0.0167, "mean_absolute_difference_as_percent_of_the_mean_size": 4.1, "mean_absolute_difference_in_changes_between_members_as_percent_of_their_mean_size": 7.0}}}, {"quantity": "the mean over a film of the binding energy of O 1s less Ga 2p's, less the same in crystalline β-Ga₂O₃, in eV", "methods_and_checks": ["Plane-wave PAW DFT in VASP 6.6.1, with the potentials In_d, Ga_d_GW, Zn, O and H, at 450 eV, in a periodic amorphous cell of about 72 metal atoms, made self-consistent at the one k-point (¼, ¼, ¼). Each run begins with a rough one in PBEsol, which in a charged cell gives a BRMIX warning, as it starts from neutral atoms. Every run is a single point at a structure that r²SCAN relaxed in our DFT code, in a cell that a learned potential had quenched. r²SCAN and LAK are meta-GGAs, and HSE06 is a screened hybrid. A shift is a core electron's binding energy, as XPS sees it, less its element's mean in the perfect cell. An initial-state shift has no hole, and is that of the depth of r²SCAN's 1s level, for the metals too. A shift with the hole comes from the cost in total energy of taking an electron from one atom's O 1s, In 3d, Ga 2p or Zn 2p shell and out of the cell, while the valence electrons relax, without spin, and the atoms and the other core electrons are held. That cost less the 1s level's depth is set against its mean over eight O, or two atoms of that metal, drawn at random from the perfect cell, and the difference is added to the initial-state shift. So a cell's drawn atoms of one element have the same mean shift in every method, and the methods' agreement on the metals is partly by construction. The crystals were relaxed in r²SCAN in VASP, and then run likewise. In, Ga and Zn count as bonded to O within 2.65, 2.35 and 2.5 Å, and to H within 2.45, 2.2 and 2.25, and H to O within 1.3. An initial-state shift can have the wrong sign beside a defect: in our first 450 or so defects, r²SCAN's hole added 0.4 to 1.0 eV at a hydroxyl, and took 0.3 to 1.0 eV from a metal with trapped electrons, 0.2 ± 0.1 from a hydride's metal and 0.1 ± 0.2 from an O beside a vacancy. Beside a charged defect that was alone, with no free carriers, the shifts would be roughly 0.2 eV higher for each positive charge and lower for each negative one, which can be 100% of them, and that isn't added. The few drawn atoms leave the zero of the shifts with a hole unsure by about 0.04 eV, or 8% of a shift of 0.5 eV. In five defects' cells, a cutoff of 600 eV or four k-points moved r²SCAN's shifts by at most 0.01 eV, or 2% of their mean size. Between gases, such shifts were within about 5% of those of PySCF with all electrons, though each metal had only two or three gases. No larger cell was tried, and no second code has repeated a film. Against hydroxyls' measured O 1s shifts in eight crystalline hydroxides and oxyhydroxides, r²SCAN's were 14% (0.16 eV) off on average, mostly too small, which passes our bar of 25%. LAK's and HSE06's were 12% off. In amorphous InGaZnO₄, ZnGa₂O₄ and ZnAl₂O₄, seven separations of O 1s from a metal's line, less the same in that metal's own oxide, were 92% (0.23 eV) off in r²SCAN, which misses that bar, though the sources themselves scatter by 0.1 to 0.3 eV. The shifts of metal–metal bonds in GaSe and InSe had the right sign and were 33% too small, but are too few for a test. No shift at a vacancy or a hydride was checked. The methods share their atoms, so they can agree on a difference that is only the sample's scatter."], "members": [{"member": "In:Ga:Zn = 0:1:0, cooled at 10 K/ps", "note": "Over 8 values, with a standard error of about 0.01.", "r²SCAN": -0.09, "LAK": -0.08, "HSE06": -0.09}, {"member": "In:Ga:Zn = 0:5:1, cooled at 10 K/ps", "note": "Over 8 values, with a standard error of about 0.02.", "r²SCAN": -0.08, "LAK": -0.07, "HSE06": -0.09}, {"member": "In:Ga:Zn = 0:2:1, cooled at 10 K/ps", "note": "Over 8 values, with a standard error of about 0.01.", "r²SCAN": -0.09, "LAK": -0.06, "HSE06": -0.1}, {"member": "In:Ga:Zn = 0:1:1, cooled at 10 K/ps", "note": "Over 8 values, with a standard error of about 0.02.", "r²SCAN": -0.11, "LAK": -0.09, "HSE06": -0.13}, {"member": "In:Ga:Zn = 0:1:2, cooled at 30 K/ps", "note": "Over 7 values, with a standard error of about 0.03.", "r²SCAN": -0.12, "LAK": -0.1, "HSE06": -0.13}, {"member": "In:Ga:Zn = 0:1:5, cooled at 30 K/ps", "note": "Over 7 values, with a standard error of about 0.03.", "r²SCAN": -0.18, "LAK": -0.17, "HSE06": -0.21}], "agreement": {"margin": 0.04, "all methods": {"on_each_member's_sign": {"agree": 6, "disagree": 0}, "on_each_pair's_order": {"agree": 5, "disagree": 0, "too_close_to_tell": 10}}, "LAK against r²SCAN": {"on_each_member's_sign": {"agree": 6, "disagree": 0}, "on_each_pair's_order": {"agree": 5, "disagree": 0, "too_close_to_tell": 10}, "mean_difference": 0.0167, "mean_absolute_difference_as_percent_of_the_mean_size": 14.9, "mean_absolute_difference_in_changes_between_members_as_percent_of_their_mean_size": 23.0}, "HSE06 against r²SCAN": {"on_each_member's_sign": {"agree": 6, "disagree": 0}, "on_each_pair's_order": {"agree": 5, "disagree": 0, "too_close_to_tell": 10}, "mean_difference": -0.0133, "mean_absolute_difference_as_percent_of_the_mean_size": 11.9, "mean_absolute_difference_in_changes_between_members_as_percent_of_their_mean_size": 29.5}}}, {"quantity": "the standard deviation over a film of the Zn 2p shift of an atom drawn at random, with the hole, in eV", "methods_and_checks": ["Plane-wave PAW DFT in VASP 6.6.1, with the potentials In_d, Ga_d_GW, Zn, O and H, at 450 eV, in a periodic amorphous cell of about 72 metal atoms, made self-consistent at the one k-point (¼, ¼, ¼). Each run begins with a rough one in PBEsol, which in a charged cell gives a BRMIX warning, as it starts from neutral atoms. Every run is a single point at a structure that r²SCAN relaxed in our DFT code, in a cell that a learned potential had quenched. r²SCAN and LAK are meta-GGAs, and HSE06 is a screened hybrid. A shift is a core electron's binding energy, as XPS sees it, less its element's mean in the perfect cell. An initial-state shift has no hole, and is that of the depth of r²SCAN's 1s level, for the metals too. A shift with the hole comes from the cost in total energy of taking an electron from one atom's O 1s, In 3d, Ga 2p or Zn 2p shell and out of the cell, while the valence electrons relax, without spin, and the atoms and the other core electrons are held. That cost less the 1s level's depth is set against its mean over eight O, or two atoms of that metal, drawn at random from the perfect cell, and the difference is added to the initial-state shift. So a cell's drawn atoms of one element have the same mean shift in every method, and the methods' agreement on the metals is partly by construction. The crystals were relaxed in r²SCAN in VASP, and then run likewise. In, Ga and Zn count as bonded to O within 2.65, 2.35 and 2.5 Å, and to H within 2.45, 2.2 and 2.25, and H to O within 1.3. An initial-state shift can have the wrong sign beside a defect: in our first 450 or so defects, r²SCAN's hole added 0.4 to 1.0 eV at a hydroxyl, and took 0.3 to 1.0 eV from a metal with trapped electrons, 0.2 ± 0.1 from a hydride's metal and 0.1 ± 0.2 from an O beside a vacancy. Beside a charged defect that was alone, with no free carriers, the shifts would be roughly 0.2 eV higher for each positive charge and lower for each negative one, which can be 100% of them, and that isn't added. The few drawn atoms leave the zero of the shifts with a hole unsure by about 0.04 eV, or 8% of a shift of 0.5 eV. In five defects' cells, a cutoff of 600 eV or four k-points moved r²SCAN's shifts by at most 0.01 eV, or 2% of their mean size. Between gases, such shifts were within about 5% of those of PySCF with all electrons, though each metal had only two or three gases. No larger cell was tried, and no second code has repeated a film. Against hydroxyls' measured O 1s shifts in eight crystalline hydroxides and oxyhydroxides, r²SCAN's were 14% (0.16 eV) off on average, mostly too small, which passes our bar of 25%. LAK's and HSE06's were 12% off. In amorphous InGaZnO₄, ZnGa₂O₄ and ZnAl₂O₄, seven separations of O 1s from a metal's line, less the same in that metal's own oxide, were 92% (0.23 eV) off in r²SCAN, which misses that bar, though the sources themselves scatter by 0.1 to 0.3 eV. The shifts of metal–metal bonds in GaSe and InSe had the right sign and were 33% too small, but are too few for a test. No shift at a vacancy or a hydride was checked. The methods share their atoms, so they can agree on a difference that is only the sample's scatter."], "members": [{"member": "In:Ga:Zn = 0:5:1, cooled at 10 K/ps", "note": "Over 16 values, with a standard error of about 0.04.", "r²SCAN": 0.24, "LAK": 0.24, "HSE06": 0.24}, {"member": "In:Ga:Zn = 0:2:1, cooled at 10 K/ps", "note": "Over 16 values, with a standard error of about 0.04.", "r²SCAN": 0.21, "LAK": 0.21, "HSE06": 0.21}, {"member": "In:Ga:Zn = 0:1:1, cooled at 10 K/ps", "note": "Over 16 values, with a standard error of about 0.07.", "r²SCAN": 0.41, "LAK": 0.42, "HSE06": 0.43}, {"member": "In:Ga:Zn = 0:1:2, cooled at 30 K/ps", "note": "Over 14 values, with a standard error of about 0.05.", "r²SCAN": 0.28, "LAK": 0.28, "HSE06": 0.29}, {"member": "In:Ga:Zn = 0:1:5, cooled at 30 K/ps", "note": "Over 14 values, with a standard error of about 0.07.", "r²SCAN": 0.39, "LAK": 0.4, "HSE06": 0.4}], "agreement": {"margin": 0.11, "all methods": {"on_each_member's_sign": {"agree": 5, "disagree": 0}, "on_each_pair's_order": {"agree": 5, "disagree": 0, "too_close_to_tell": 5}}, "LAK against r²SCAN": {"on_each_member's_sign": {"agree": 5, "disagree": 0}, "on_each_pair's_order": {"agree": 5, "disagree": 0, "too_close_to_tell": 5}, "mean_difference": 0.004, "mean_absolute_difference_as_percent_of_the_mean_size": 1.3, "mean_absolute_difference_in_changes_between_members_as_percent_of_their_mean_size": 5.5}, "HSE06 against r²SCAN": {"on_each_member's_sign": {"agree": 5, "disagree": 0}, "on_each_pair's_order": {"agree": 5, "disagree": 0, "too_close_to_tell": 5}, "mean_difference": 0.008, "mean_absolute_difference_as_percent_of_the_mean_size": 2.6, "mean_absolute_difference_in_changes_between_members_as_percent_of_their_mean_size": 9.1}}}, {"quantity": "the mean over a film of the binding energy of O 1s less Zn 2p's, less the same in crystalline ZnO, in eV", "methods_and_checks": ["Plane-wave PAW DFT in VASP 6.6.1, with the potentials In_d, Ga_d_GW, Zn, O and H, at 450 eV, in a periodic amorphous cell of about 72 metal atoms, made self-consistent at the one k-point (¼, ¼, ¼). Each run begins with a rough one in PBEsol, which in a charged cell gives a BRMIX warning, as it starts from neutral atoms. Every run is a single point at a structure that r²SCAN relaxed in our DFT code, in a cell that a learned potential had quenched. r²SCAN and LAK are meta-GGAs, and HSE06 is a screened hybrid. A shift is a core electron's binding energy, as XPS sees it, less its element's mean in the perfect cell. An initial-state shift has no hole, and is that of the depth of r²SCAN's 1s level, for the metals too. A shift with the hole comes from the cost in total energy of taking an electron from one atom's O 1s, In 3d, Ga 2p or Zn 2p shell and out of the cell, while the valence electrons relax, without spin, and the atoms and the other core electrons are held. That cost less the 1s level's depth is set against its mean over eight O, or two atoms of that metal, drawn at random from the perfect cell, and the difference is added to the initial-state shift. So a cell's drawn atoms of one element have the same mean shift in every method, and the methods' agreement on the metals is partly by construction. The crystals were relaxed in r²SCAN in VASP, and then run likewise. In, Ga and Zn count as bonded to O within 2.65, 2.35 and 2.5 Å, and to H within 2.45, 2.2 and 2.25, and H to O within 1.3. An initial-state shift can have the wrong sign beside a defect: in our first 450 or so defects, r²SCAN's hole added 0.4 to 1.0 eV at a hydroxyl, and took 0.3 to 1.0 eV from a metal with trapped electrons, 0.2 ± 0.1 from a hydride's metal and 0.1 ± 0.2 from an O beside a vacancy. Beside a charged defect that was alone, with no free carriers, the shifts would be roughly 0.2 eV higher for each positive charge and lower for each negative one, which can be 100% of them, and that isn't added. The few drawn atoms leave the zero of the shifts with a hole unsure by about 0.04 eV, or 8% of a shift of 0.5 eV. In five defects' cells, a cutoff of 600 eV or four k-points moved r²SCAN's shifts by at most 0.01 eV, or 2% of their mean size. Between gases, such shifts were within about 5% of those of PySCF with all electrons, though each metal had only two or three gases. No larger cell was tried, and no second code has repeated a film. Against hydroxyls' measured O 1s shifts in eight crystalline hydroxides and oxyhydroxides, r²SCAN's were 14% (0.16 eV) off on average, mostly too small, which passes our bar of 25%. LAK's and HSE06's were 12% off. In amorphous InGaZnO₄, ZnGa₂O₄ and ZnAl₂O₄, seven separations of O 1s from a metal's line, less the same in that metal's own oxide, were 92% (0.23 eV) off in r²SCAN, which misses that bar, though the sources themselves scatter by 0.1 to 0.3 eV. The shifts of metal–metal bonds in GaSe and InSe had the right sign and were 33% too small, but are too few for a test. No shift at a vacancy or a hydride was checked. The methods share their atoms, so they can agree on a difference that is only the sample's scatter."], "members": [{"member": "In:Ga:Zn = 0:5:1, cooled at 10 K/ps", "note": "Over 8 values, with a standard error of about 0.03.", "r²SCAN": -0.02, "LAK": 0.0, "HSE06": 0.02}, {"member": "In:Ga:Zn = 0:2:1, cooled at 10 K/ps", "note": "Over 8 values, with a standard error of about 0.03.", "r²SCAN": -0.05, "LAK": -0.02, "HSE06": -0.02}, {"member": "In:Ga:Zn = 0:1:1, cooled at 10 K/ps", "note": "Over 8 values, with a standard error of about 0.03.", "r²SCAN": -0.17, "LAK": -0.15, "HSE06": -0.15}, {"member": "In:Ga:Zn = 0:1:2, cooled at 30 K/ps", "note": "Over 7 values, with a standard error of about 0.03.", "r²SCAN": -0.23, "LAK": -0.22, "HSE06": -0.22}, {"member": "In:Ga:Zn = 0:1:5, cooled at 30 K/ps", "note": "Over 7 values, with a standard error of about 0.04.", "r²SCAN": -0.3, "LAK": -0.29, "HSE06": -0.29}], "agreement": {"margin": 0.05, "all methods": {"on_each_member's_sign": {"agree": 3, "disagree": 0, "too_close_to_tell": 2}, "on_each_pair's_order": {"agree": 9, "disagree": 0, "too_close_to_tell": 1}}, "LAK against r²SCAN": {"on_each_member's_sign": {"agree": 3, "disagree": 0, "too_close_to_tell": 2}, "on_each_pair's_order": {"agree": 9, "disagree": 0, "too_close_to_tell": 1}, "mean_difference": 0.018, "mean_absolute_difference_as_percent_of_the_mean_size": 11.7, "mean_absolute_difference_in_changes_between_members_as_percent_of_their_mean_size": 6.8}, "HSE06 against r²SCAN": {"on_each_member's_sign": {"agree": 3, "disagree": 0, "too_close_to_tell": 2}, "on_each_pair's_order": {"agree": 9, "disagree": 0, "too_close_to_tell": 1}, "mean_difference": 0.022, "mean_absolute_difference_as_percent_of_the_mean_size": 14.3, "mean_absolute_difference_in_changes_between_members_as_percent_of_their_mean_size": 10.8}}}]}